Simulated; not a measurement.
{"subject": "Segregation of As in place of Si, at charge +1, to the Σ3 (112)[1-10] symmetric tilt boundary of Si (diamond)", "series": ["Guests in place of Si at the Σ3 (112)[1-10] symmetric tilt boundary of Si (diamond), in which the guest or its charge changes", "As in place of Si, at charge +1, at the grain boundaries of Si (diamond), in which the boundary changes"], "method": "Plane-wave PAW r²SCAN, at a cutoff of 390 eV, with no spin–orbit coupling, zero-point energy or entropy. The periodic cell has 224 sites and one guest for every 1.45 nm² of the boundary, 10.2 Å from its images. Its size is fixed, and its second boundary is 15.9 Å away. The learned potential PET-MAD proposed forms at the boundary from 124 starts, and another from 280 more. r²SCAN relaxed 22 of those forms, mostly the likeliest to be lowest, and then 9 distortions of its lowest. The perfect crystal, in a cell of 216 sites, was searched likewise. Throughout, the perfect crystal included, the guest replaces one Si atom. It may prefer another sort of site, which isn't compared here. The boundary has more symmetry than the whole cell, so some of the forms that were relaxed may be near copies. Only the lowest of any that match is listed. A guest beside a vacancy wasn't tried, and a large one may lie lower there. Relaxations ran to 0.015 eV/Å, looser than the program's default, on 3 k-points with a Gaussian smearing of 0.01 eV. Each energy is a single point, with a search for lower electronic states, extrapolated to no smearing. The other cells' meshes are about as dense. The other methods are such single points on r²SCAN's lowest structures, scaled to their own volume of Si: HSE06 (300 eV, lengths × 0.999), DD-PBE0 (300 eV, lengths × 1.0024) and PBEsol (300 eV, lengths × 0.9978). DD-PBE0 is the dielectric-dependent hybrid, with 8.5% of exact exchange, from r²SCAN's ε∞ of the crystal. The hybrids' search is the program's lighter one, without its test of stability. The cell's charge is fixed, on a uniform background. No energy or level is corrected for its images, whose effect only partly cancels between sites, and the boundary has no space charge of its own. Levels are one-electron energies, averaged over the k-points and counted from the perfect crystal's valence edge in the same method. Up to four near the gap are listed, if they lie in it or have a fifth of their weight near the guest. Neighbours are an element's atoms up to 1.25 times as far as its nearest. A Bader charge is left out where the program warned that the basins are ill-defined. A segregation energy is a form's energy less that of the guest's lowest form in the perfect crystal, so a negative one means that the boundary binds it. For that, the perfect crystal's form was copied to places in the middle of a grain of the same cell and relaxed there, and their mean is the zero. The other methods take one copy, and are corrected by how far that lies from the mean in r²SCAN. Whether the guest would dissolve or precipitate isn't tested.", "known_errors": "In our tests on 11 cases in semiconductors, twice the area moved the lowest segregation energy by 0.02 eV on average (5% of the mean size, and at most 0.15 eV). Harder searches on other potentials found a form over 0.05 eV lower, in the bulk or at the boundary, in none of 20 random cases.", "lab_check": "Too few measurements could be compared to pass or fail our segregation energies in semiconductors. The mean error of r²SCAN was 0.62 eV for 3 enthalpies in polycrystalline Si (52% of their size, with all of ours too weakly bound). The median of three of our higher-energy boundaries stood for a polycrystal.", "clean_boundary": {"method": "r²SCAN", "crystal": "diamond", "sigma": 3, "disorientation_deg": 60.0, "energy_J_m2": 0.426, "excess_volume_A": 0.39, "work_of_separation_J_m2": 2.94, "roomiest_hole_radius_A": 3.09, "roomiest_hole_radius_in_the_bulk_A": 2.36, "repeat_in_coincidence_cells": 2, "found_by": "A search of 14,208 trials on interatomic potentials, ranked by the learned PET-MAD, varied the grains' slide, the boundary's number of atoms and its repeat, at the crystal's composition. r²SCAN relaxed the lowest candidates, and this is the lowest of those that ended soundly, or the simplest that ties with it.", "potential's_drop_across_each_grain_of_this_cell_V": 0.13}, "gap_of_the_perfect_crystal_eV": {"r²SCAN": 0.77, "HSE06": 1.13, "DD-PBE0": 0.99, "PBEsol": 0.47}, "in_the_perfect_crystal": [{"form": "in place of Si", "r²SCAN": {"site_without_the_guest": {"neighbours": "4 Si at a mean 2.36 Å", "Voronoi_volume_A3": 20.2}, "guest_to_neighbours_A": {"Si": [2.42, 2.42, 2.42, 2.42]}, "guest_Voronoi_volume_A3": 21.5, "largest_move_of_the_host_A": 0.07, "guest_Bader_charge_e": -1.21, "levels": []}}], "in_a_grains_middle": [{"form": "in place of Si", "r²SCAN": {"site_without_the_guest": {"neighbours": "4 Si at a mean 2.36 Å", "Voronoi_volume_A3": 20.2}, "guest_to_neighbours_A": {"Si": [2.42, 2.42, 2.43, 2.43]}, "guest_Voronoi_volume_A3": 21.5, "largest_move_of_the_host_A": 0.07, "guest_Bader_charge_e": -1.2, "levels": [], "copies_from_their_mean_eV": [-0.02, -0.01, -0.01, 0.0, 0.01, 0.03]}, "HSE06": {"levels": []}}], "at_the_boundary": [{"form": "in place of Si, 3.5 Å from the plane (the tightest site)", "r²SCAN": {"site_without_the_guest": {"neighbours": "4 Si at a mean 2.33 Å", "Voronoi_volume_A3": 18.9}, "guest_to_neighbours_A": {"Si": [2.36, 2.38, 2.4, 2.4]}, "guest_Voronoi_volume_A3": 19.9, "largest_move_of_the_host_A": 0.07, "guest_Bader_charge_e": -1.32, "levels": [], "segregation_energy_eV": -0.18}, "HSE06": {"levels": []}}, {"form": "in place of Si, 2.2 Å from the plane", "r²SCAN": {"site_without_the_guest": {"neighbours": "4 Si at a mean 2.37 Å", "Voronoi_volume_A3": 21.9}, "guest_to_neighbours_A": {"Si": [2.4, 2.44, 2.44, 2.45]}, "guest_Voronoi_volume_A3": 23.3, "largest_move_of_the_host_A": 0.08, "levels": [{"eV": 0.91, "filling": 0.0, "share_on_the_guest": 0.05, "share_within_3.2_A": 0.21}], "segregation_energy_eV": -0.12}}, {"form": "in place of Si, 0.5 Å from the plane", "r²SCAN": {"site_without_the_guest": {"neighbours": "4 Si at a mean 2.37 Å", "Voronoi_volume_A3": 20.8}, "guest_to_neighbours_A": {"Si": [2.4, 2.43, 2.44, 2.44]}, "guest_Voronoi_volume_A3": 22.1, "largest_move_of_the_host_A": 0.07, "guest_Bader_charge_e": -1.17, "levels": [{"eV": 0.89, "filling": 0.0, "share_on_the_guest": 0.04, "share_within_3.2_A": 0.22}], "segregation_energy_eV": -0.09}}, {"form": "in place of Si, 3.2 Å from the plane", "r²SCAN": {"site_without_the_guest": {"neighbours": "4 Si at a mean 2.34 Å", "Voronoi_volume_A3": 20.6}, "guest_to_neighbours_A": {"Si": [2.39, 2.41, 2.41, 2.42]}, "guest_Voronoi_volume_A3": 21.9, "largest_move_of_the_host_A": 0.08, "levels": [], "segregation_energy_eV": -0.07}}, {"form": "in place of Si, 2.0 Å from the plane (the roomiest site)", "r²SCAN": {"site_without_the_guest": {"neighbours": "4 Si at a mean 2.42 Å", "Voronoi_volume_A3": 22.9}, "guest_to_neighbours_A": {"Si": [2.44, 2.47, 2.51, 2.54]}, "guest_Voronoi_volume_A3": 24.7, "largest_move_of_the_host_A": 0.09, "guest_Bader_charge_e": -0.91, "levels": [{"eV": 0.83, "filling": 0.0, "share_on_the_guest": 0.06, "share_within_3.2_A": 0.32}], "segregation_energy_eV": 0.08}}], "lowest_form": {"segregation_energy_eV": {"r²SCAN": -0.18, "HSE06": -0.18, "DD-PBE0": -0.16, "PBEsol": -0.16}, "agreement": "The methods agree on the sign. In r²SCAN, HSE06, DD-PBE0 and PBEsol the boundary binds the guest. They span 0.02 eV, or 11% of the largest."}, "structure": {"about": "The lowest form at the boundary, relaxed in r²SCAN, in Å, from the guest outwards. The boundary is normal to z.", "cell": [[11.549, 9.43, 0.0], [-3.85, 9.43, 0.0], [0.0, 0.0, 31.896]], "atoms": "As 0.00 0.00 0.00; Si 0.01 -0.91 -2.18; Si 0.00 2.37 0.25; Si 1.88 -0.78 1.27; Si -1.88 -0.78 1.27; Si 0.00 2.24 2.60; Si 1.23 -3.07 1.45; Si -1.24 -3.07 1.44; Si 1.88 0.85 3.01; Si -1.89 0.85 3.01; Si -1.96 -0.07 -3.15; Si 1.96 -0.06 -3.15; Si -1.97 3.09 -0.79; Si 1.97 3.10 -0.80; Si 0.02 -3.25 -1.97; Si 3.86 -0.18 0.11; Si -3.86 -0.18 0.11; Si -1.93 2.29 -3.03; Si 1.93 2.30 -3.04; Si 3.86 2.17 0.26; Si -3.86 2.17 0.26; Si 1.87 -3.97 -0.70; Si -1.86 -3.97 -0.72; Si 3.86 -0.93 -2.07; Si -3.86 -0.93 -2.07; Si 3.86 2.09 2.60; Si -3.86 2.09 2.60; Si 0.00 3.05 -4.16; Si -3.87 -3.26 -1.83; Si 1.86 -0.09 5.16; Si -1.86 -0.09 5.16; Si 1.82 -4.01 3.56; Si -1.83 -4.01 3.56; Si 0.00 4.21 3.92; Si -1.93 -0.88 -5.35; Si 1.93 -0.86 -5.36; Si 0.02 -4.02 -4.19; Si 1.22 -2.38 5.20; Si -1.23 -2.38 5.21; Si 2.00 5.47 -0.72; Si 5.85 -0.76 1.25; Si -5.85 -0.77 1.25; Si 0.00 0.86 6.25; Si -1.95 -3.24 -5.20; Si 0.00 6.17 -1.83; Si 0.00 -0.08 -6.44; Si -3.85 3.06 -4.17; Si 3.86 3.06 -4.17; Si 1.95 -3.22 -5.31; Si 5.76 -0.07 -3.14; Si -5.76 -0.07 -3.15; Si 5.75 3.10 -0.79; Si 5.82 0.84 3.00; Si -5.83 0.84 3.00; Si -1.90 -6.33 -0.79; Si -0.01 -5.46 3.97; Si -0.02 5.40 -4.09; Si -0.01 2.27 -6.39; Si 2.03 5.42 3.56; Si 3.85 3.96 3.97; Si 5.77 2.29 -3.03; Si -3.87 -4.03 -4.09; Si 0.00 3.24 6.15; Si 2.61 6.37 1.44; Si -5.85 -3.97 -0.69; Si 3.85 0.66 6.21; Si -3.86 0.66 6.21; Si -3.85 -0.08 -6.46; Si 3.86 -0.08 -6.46; Si 3.87 6.20 -1.98; Si -3.86 -5.23 3.92; Si 5.84 -0.08 5.16; Si -5.85 -0.09 5.15; Si -3.84 2.28 -6.39; Si 3.86 2.27 -6.39; Si 3.87 5.41 -4.19; Si 3.85 3.06 6.17; Si -3.86 3.06 6.17; Si 5.77 -0.87 -5.35; Si -5.77 -0.86 -5.35; Si -5.88 -4.01 3.56; Si -1.92 -7.13 -3.04; Si -3.85 -7.11 0.24; Si 1.85 -3.17 7.34; Si -1.84 -3.17 7.36; Si 5.08 6.37 1.45; Si 1.92 3.03 -7.49; Si 1.91 6.20 -5.20; Si -1.92 3.08 -7.51; Si 0.00 0.01 8.47; Si -5.75 -3.22 -5.31; Si -1.95 3.90 7.29; Si 1.95 3.90 7.30; Si -3.86 -6.38 -4.15; Si -3.85 -7.19 2.59; Si -6.48 -2.38 5.20; Si -1.94 -4.04 -7.40; Si -0.03 -0.86 -8.66; Si 1.93 -3.99 -7.58; Si 0.01 -2.36 8.56; Si 2.62 7.05 5.21; Si -0.08 -3.22 -8.60; Si 3.85 -0.04 8.45; Si -3.85 -0.04 8.45; Si -1.90 -5.53 7.30; Si 1.91 5.39 -7.40; Si -3.82 -0.86 -8.67; Si 3.84 -2.40 8.38; Si -3.85 -6.19 6.14; Si -3.86 -2.40 8.38; Si 3.88 -0.86 -8.67; Si 3.85 8.54 -2.11; Si -1.93 0.76 9.56; Si 1.93 0.77 9.58; Si 2.01 6.26 7.36; Si -5.85 -3.17 7.34; Si -3.77 -3.22 -8.62; Si 5.78 3.08 -7.50; Si -1.92 -0.02 -9.79; Si 1.92 -0.20 -9.81; Si -1.93 -6.41 -7.49; Si 5.75 3.90 7.29; Si 1.92 2.18 -9.71; Si -1.93 3.11 9.50; Si 3.85 9.43 0.01; Si 1.93 3.12 9.52; Si -1.92 2.38 -9.75; Si -5.77 -3.99 -7.58; Si -3.86 -7.16 -6.38; Si 0.08 6.21 -8.62; Si 5.77 0.76 9.56; Si -5.77 0.77 9.58; Si 0.02 -3.16 10.76; Si 0.07 3.12 -10.81; Si 3.77 6.21 -8.60; Si -3.85 -8.57 6.25; Si -0.01 3.89 10.60; Si 5.78 -0.02 -9.79; Si -5.78 -0.20 -9.81; Si -0.69 -4.01 -10.75; Si 5.77 3.11 9.50; Si 5.78 2.38 -9.75; Si -1.92 -6.31 9.52; Si 3.86 7.07 8.56; Si -3.87 -3.17 10.64; Si 3.78 3.12 -10.80; Si -3.15 -4.01 -10.76; Si -1.93 -0.02 11.78; Si 3.86 3.91 10.61; Si 0.01 -5.52 10.61; Si 1.93 -0.01 11.81; Si 3.85 9.35 -6.44; Si 0.70 5.42 -10.76; Si -1.95 -2.37 11.77; Si -1.92 -0.93 -11.99; Si 1.93 -1.16 -12.04; Si 1.95 -2.36 11.87; Si -1.93 -7.25 -9.71; Si -0.02 6.25 10.65; Si 3.16 5.42 -10.75; Si -0.07 -6.31 -10.80; Si -3.86 -5.53 10.60; Si -0.10 -2.38 -12.40; Si 3.82 8.57 -8.66; Si -0.01 0.74 12.92; Si 3.87 6.27 10.76; Si -3.78 -6.31 -10.80; Si 5.77 -0.02 11.78; Si -5.77 -0.01 11.80; Si 0.05 2.20 -12.96; Si -3.74 -2.38 -12.39; Si -0.02 3.11 12.81; Si 3.96 -2.38 -12.40; Si -3.85 -9.42 8.47; Si 5.78 -0.93 -11.98; Si -5.75 -2.36 11.87; Si -5.77 -1.16 -12.04; Si -3.84 0.75 12.93; Si 3.86 0.75 12.93; Si 1.93 0.80 -13.36; Si -1.92 0.95 -13.36; Si 3.80 2.20 -12.96; Si -3.89 2.20 -12.95; Si -3.84 3.11 12.81; Si 3.86 3.11 12.81; Si 1.90 7.06 11.77; Si -1.94 -3.17 13.98; Si 1.92 3.92 13.83; Si -1.92 3.96 13.88; Si -5.77 0.80 -13.36; Si 5.78 0.95 -13.36; Si 1.93 -3.14 14.13; Si 3.75 7.05 -12.40; Si -3.87 -6.32 12.81; Si -0.69 -3.34 -14.51; Si -1.93 -5.51 13.83; Si -0.03 -0.06 15.16; Si 0.08 3.80 -14.71; Si -3.15 -3.34 -14.50; Si -3.80 -7.23 -12.96; Si -0.08 -2.43 15.23; Si 1.91 6.26 13.98; Si 5.78 3.96 13.88; Si -5.77 -3.13 14.13; Si -3.82 -0.06 15.17; Si 3.77 3.80 -14.71; Si 3.88 -0.06 15.17; Si 0.70 6.09 -14.50; Si -0.08 -5.63 -14.71; Si -1.92 0.87 -15.69; Si 1.92 0.72 -15.71; Si -3.78 -2.43 15.25; Si 3.92 -2.43 15.25; Si -3.86 -8.69 12.92; Si 3.16 6.09 -14.51; Si -3.77 -5.63 -14.71; Si -1.92 3.23 -15.83; Si 1.92 3.04 -15.93; Si 5.78 0.87 -15.69; Si -5.78 0.72 -15.71; Si 5.78 3.23 -15.83; Si 3.77 7.00 15.23; Si -1.93 -6.39 -15.93; Si 3.82 9.37 15.16"}, "run_times": ["relaxations with the learned potential PET-MAD, which propose the guest's sites, 2 runs (216 to 224 atoms): 64 to 225 s each on 16 vCPUs (AMD EPYC, Intel Xeon).", "r²SCAN relaxation, 44 runs (216 to 224 atoms): 84 to 886 s each on 8 vCPUs (AMD EPYC, AMD EPYC 9755, Intel Xeon).", "drawing starts for a learned potential, 2 runs (216 to 224 atoms): 3 to 13 s each on 4 vCPUs (AMD EPYC, Intel Xeon).", "relaxations with a learned potential, and not DFT, 2 runs (216 to 224 atoms): 2 to 23 s each on one shared H100.", "r²SCAN single point, with a search for lower electronic states, in the DFT code, 2 runs (216 atoms): 13 to 22 s each on one H200.", "r²SCAN single point, with a search for lower electronic states, in the DFT code, 14 runs (224 atoms): 202 to 993 s each on 16 vCPUs (AMD EPYC, Intel Xeon, Intel Xeon 6975P-C).", "r²SCAN band edges of the perfect crystal (2 atoms): 3 s on 16 vCPUs (AMD EPYC).", "HSE06 stresses of the perfect crystal, for its lattice, in the DFT code (2 atoms): 7 s on 16 vCPUs (AMD EPYC).", "HSE06 single point, with a search for lower electronic states, in the DFT code, 3 runs (224 atoms): 24 to 28 s each on one H100.", "HSE06 band edges of the perfect crystal (2 atoms): 5 s on 16 vCPUs (AMD EPYC).", "r²SCAN electronic permittivity of the perfect crystal (2 atoms): 3 s on 16 vCPUs (AMD EPYC).", "DD-PBE0 stresses of the perfect crystal, for its lattice, in the DFT code (2 atoms): 12 s on 16 vCPUs (AMD EPYC).", "DD-PBE0 single point, with a search for lower electronic states, in the DFT code, 3 runs (224 atoms): 26 to 31 s each on one H100.", "DD-PBE0 band edges of the perfect crystal (2 atoms): 5 s on 16 vCPUs (AMD EPYC).", "PBEsol stresses of the perfect crystal, for its lattice, in the DFT code (2 atoms): 3 s on 16 vCPUs (AMD EPYC).", "PBEsol single point, with a search for lower electronic states, in the DFT code, 3 runs (224 atoms): 279 to 984 s each on 8 vCPUs (AMD EPYC 9755, Intel Xeon).", "PBEsol band edges of the perfect crystal (2 atoms): 3 s on 16 vCPUs (AMD EPYC)."]}